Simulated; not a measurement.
{"formula": "Cs4ScNp3S8", "space_group": "R-3m", "property": "refractive index and optical absorption", "method": {"name": "r²SCAN+rVV10 by independent particles, moved to HSE06's gap, without excitons, local fields, phonons or spin–orbit coupling", "program": "dft", "known_error": "In our test on PbTe, whose gap spin–orbit coupling nearly closes, this method falsely made it a solar cell of 28% efficiency."}, "notes": ["Spin–orbit coupling, which is left out, splits a partly filled f shell, and may change the gap and this spectrum markedly.", "The onsets share the error of HSE06's gap. We have no test on such magnets, and in our tests on four magnetic dioxides of actinides HSE06 missed the measured gap by 0.3 eV on average.", "The remaining notes are on the crystal's structure and ground state.", "A partly filled 5f shell has several states in r²SCAN, and a calculation can end in one that is up to 0.1 eV per atom above the lowest, with another gap and another ranking of the magnetic orders.", "The ground state's moments on neptunium are the spins alone, without the orbital moments that spin–orbit coupling brings. The real moments on neptunium, and their order, may be quite different, or they may vanish.", "r²SCAN puts the filled 5f levels of neptunium too high and the empty ones too low, so the real gap may be much wider than r²SCAN's.", "With spin–orbit coupling a gap in r²SCAN+rVV10 is usually too narrow, so it needn't be nearer the real one than the gap without.", "r²SCAN+rVV10 can choose the wrong magnetic order, or give one to a crystal that really has none."], "caution": "Some of these results are doubtful; see the notes after them.", "structure": {"cell": {"a": 8.208, "c": 23.984}, "sites": [["Cs", "3a", 0, 0, 0], ["Cs", "9e", 0.5, 0, 0], ["Sc", "3b", 0, 0, 0.5], ["Np", "9d", 0.5, 0, 0.5], ["S", "6c", 0, 0, 0.229], ["S", "18h", 0.1583, 0.8417, 0.5601]], "relaxed_in": "r²SCAN+rVV10", "starting_structure": "a calculated one from the Alexandria database"}, "values": {"refractive_index_at_long_wavelengths": 2.48, "electronic_permittivity": 6.14, "refractive_index_at_589_nm": 2.65, "refractive_index_at_589_nm_by_polarisation": {"across c": 2.84, "along c": 2.29}, "birefringence_at_long_wavelengths": 0.419, "birefringence_at_589_nm": 0.543, "abbe_number": null, "onset_of_direct_absorption_at_1_per_μm_eV": 1.14, "onset_above_band_gap_eV": 0.04, "onset_of_direct_absorption_at_10_per_μm_eV": 1.99, "direct_absorption_at_589_nm_per_μm": 15, "efficiency_of_an_ideal_solar_cell_0.5_μm_thick_by_direct_absorption_percent": 31.0}, "ground_state": {"method": "r²SCAN+rVV10", "program": "dft", "energy_above_hull_meV_per_atom": 13, "magnetic_order": "ferromagnetic", "kind_of_order_is_decided_in_this_method": false}, "notes_on_the_results": {"notes": ["Spin–orbit coupling takes much of r²SCAN+rVV10's gap, so this spectrum, which lacks it, may be far from the real one.", "Every transition is moved up by 0.85 eV, which makes the least direct gap 1.10 eV, as in HSE06. That is also its band gap. The calculated cell is nearly 4 copies of a smaller one, whose bands it folds together, so the least direct gap here may be an indirect gap of that smaller cell.", "The transition across r²SCAN+rVV10's least direct gap, at Γ in this cell's folded zone, is weak: its Kane energy 2|p|²/m is 0.12 eV, as a mean over polarisations (0.18 across c and 0.00 along c). Several states lie at each end, and the Kane energy is summed over those at one end. The first transition at that point whose mean Kane energy is 1 eV or more lies 1.23 eV higher.", "Some polarisation reaches 1 per μm at 1.12 eV, and at 1.81 eV all of them do, a spread of 0.68 eV. By axis, it is first reached at 1.12 eV across c and 1.81 eV along c.", "Up to 8 eV, the mean ε₂, smoothed by 0.1 eV, has peaks of 3.8 at 2.2 eV and 4.6 at 5.2 eV.", "Light of 589 nm lies above the direct gap, so the index there is the real part of a complex one, which we haven't tested and which can change fast with the wavelength. The mean index doesn't rise from 656 nm to 486, where it is 2.61 and 2.15, so it has no Abbe number.", "Sunlight (AM1.5G) offers 44.2 mA/cm² above the band gap of 1.10 eV, of which a film 500 nm thick on a mirror, with no reflection at its front, absorbs 41.6. With only the radiative loss of a perfect absorber with that gap, a film's efficiency would be 31.0%. That is as uncertain as the absorption near the edge.", "The shift exceeds the gap that it corrects, so the strength of the absorption near the edge is uncertain. Where that absorption is strong, the index is uncertain too, even at long wavelengths. In a magnet one shift for all transitions is crude, and those within an ion's own shell, which colour many such crystals, are missing. With Np, spin–orbit coupling could lower the edge by anything from almost nothing to about 1.2 eV, and no value from this spectrum is corrected for that. If p, d or f levels of Np form a band edge, spin–orbit coupling mixes them, which can brighten a weak or forbidden transition, though not one that parity forbids, and can shrink the spread between polarisations. r²SCAN+rVV10 misplaces the f levels of Np, so the transitions from or to them are unreliable.", "The remaining notes are on the crystal's structure and ground state.", "The magnetic order is undecided, since the lowest states are too close to rank with confidence.", "The gap depends on the order: in r²SCAN+rVV10 and on the same k-points, another state, with opposed spins and no net moment, has a gap that is 0.12 eV wider."]}, "run_times": {"this_property": ["HSE06 single point with band energies, 2 runs (16 atoms, 16 k-points, bands at 2 k-points, spin-polarised): 6.2 to 7.5 min each on 16 vCPUs (Intel Xeon).", "PBEsol+U single point, 2 runs (16 atoms, 9 k-points, spin-polarised): 17 s to 5.1 min each on 4 vCPUs (Intel Xeon).", "PBEsol+U search for the lowest filling of the orbitals (16 atoms, 9 k-points, spin-polarised, light settings): 2.0 min on 4 vCPUs (Intel Xeon).", "r²SCAN+rVV10 single point with independent-particle optics, 2 runs (16 atoms, 98 k-points, spin-polarised): 2.2 min (1 k-point for the optics, 62 empty bands) and 7.2 min (124 empty bands, k·p interpolation between the k-points) on 16 vCPUs (Intel Xeon).", "Together these used 6.7 vCPU-hours."]}}